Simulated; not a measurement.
{"formula": "HfAl3", "space_group": "I4/mmm", "property": "relaxed structure and ground state", "method": {"name": "vdW-DF3-opt2", "program": "VASP 6.6.1", "in_general": "The crystal is relaxed with density functional theory in VASP, a plane-wave PAW code, using vdW-DF3-opt2, a nonlocal van der Waals functional, with spin. DFT starts from a learned potential's guess (PET-MAD or PET-OMat) where that lies near the starting structure, and from the starting structure too where the guess goes far. A few collinear magnetic orders are tried wherever a moment survives, and the relaxation keeps the starting symmetry unless such an order lowers it. All this is at 0 K, for perfectly ordered crystals, without zero-point energy, spin–orbit coupling or a Hubbard U. VASP gives the energies, forces and stresses, and our own optimiser moves the atoms and the cell, with the stress corrected for the finite cutoff."}, "structure": {"cell": {"a": 3.981, "c": 17.119}, "sites": [["Hf", "4e", 0, 0, 0.1195], ["Al", "4c", 0, 0.5, 0], ["Al", "4d", 0, 0.5, 0.25], ["Al", "4e", 0, 0, 0.3754]], "relaxed_in": "vdW-DF3-opt2", "starting_structure": "a calculated one from the Materials Project", "before_relaxation": {"space_group": "I4/mmm", "cell": {"a": 3.97, "c": 17.086}, "sites": [["Hf", "4e", 0, 0, 0.1194], ["Al", "4c", 0, 0.5, 0], ["Al", "4d", 0, 0.5, 0.25], ["Al", "4e", 0, 0, 0.3751]]}}, "values": {"volume_Å3_per_atom": 16.96, "density_g_per_cm3": 6.35, "formation_energy_eV_per_atom": -0.406, "band_gap_eV": 0.0, "magnetic_order": "none"}, "notes_on_the_results": {"notes": ["Relaxed HfAl₃: space group I4/mmm, 8 atoms in the primitive cell, 16.96 Å³ per atom, 6.35 g/cm³", "Neighbours: Hf has 12 Al (4 at 2.82, 4 at 2.85 and 4 at 2.99 Å) [cuboctahedron]. Al1 has 8 Al (4 at 2.81 and 4 at 2.92 Å) and 4 Hf at 2.85 Å [cuboctahedron]. Al2 has 8 Al (4 at 2.81 and 4 at 2.93 Å) and 4 Hf at 2.99 Å [cuboctahedron]. Al3 has 4 Hf at 2.82 Å and 8 Al (4 at 2.92 and 4 at 2.93 Å) [cuboctahedron]. The shortest Hf–Hf distance is 3.98 Å.", "Formation energy: −0.406 eV per atom, from hcp Hf (space group P6_3/mmc) and fcc Al (space group Fm-3m).", "Magnetism: no moments survive from a start with parallel spins.", "Band gap (vdW-DF3-opt2): none, so it is a metal. The density of states at the Fermi level, averaged over about 0.1 eV, is 0.26 per eV per atom."]}, "run_times": {"this_calculation": ["The learned potential PET-MAD, first guess at the structure, which DFT may not use (8 atoms): 7 s on 4 vCPUs (AMD EPYC).", "VASP, vdW-DF3-opt2 single point, 2 runs (8 atoms): 41 s (75 k-points, spin-polarised, light settings) and 52 s (400 k-points) on 16 vCPUs (AMD EPYC).", "The learned potential PET-OMat, finite-difference Hessian to precondition DFT's relaxation, 2 runs (8 atoms): 8 to 10 s each on 4 vCPUs (AMD EPYC).", "VASP, vdW-DF3-opt2 relaxation, 2 runs (8 atoms, 3 steps): 60 s (144 k-points) and 83 s (400 k-points) on 16 vCPUs.", "VASP, vdW-DF3-opt2 single point with band energies (8 atoms, 400 k-points, bands at 87 k-points): 65 s on 16 vCPUs (Intel Xeon).", "Together these used 82 vCPU-minutes."]}}